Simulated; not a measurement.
{"material": "amorphous SiO₂/largely crystalline HfO₂ with an oxide layer of Ra", "family": "dipole layers between amorphous silica and largely crystalline hafnia", "design": {"dopant": "Ra", "codopant": null, "share": 50}, "added_cations_1e14_per_cm2": {"Ra": 7.26}, "method": "Learned potentials made this structure. NEP89 quenched the two films, and PET-MAD relaxed them, and then, with every mass set to 25 u, melted the middle of the stack at 5000 K, held it at 3200 K for 4.5 ps, cooled it to 1400 K in 9 ps and then to 100 K, and relaxed it. r²SCAN at 500 eV (PAW, Γ point, dipole correction) then relaxed it for up to 12 steps, towards 0.12 eV/Å. Atoms tagged 0 stayed where the potentials put them, and those tagged 2 moved as one body. The undoped stacks' and crystalline oxides' values were calculated beforehand in the DFT code, with the same PAW files. A threshold shift is the vacuum step of a blank, which is the same stack with a layer of HfO₂, less this stack's.", "check_against_measurements": "This method missed its check: for six elements, differences between mean shifts were 0.32 V off, where 0.25 was allowed and predicting no change gives 0.44. That supports a large change's direction, and not its size. The other quantities are unchecked. No measured shift was compared for Ra.", "limits": "There is no silicon channel, gate metal or fixed charge, and the layer was put at the interface by hand. The potentials have no explicit long-range electrostatics. PET-MAD's energies favour large dipoles more than r²SCAN's do, so it probably exaggerates differences between layers. The slab's free faces can set its gap. The melt's height is fixed by an assumed volume for each oxide, which the added thickness mostly repeats.", "note": "This is one small glass. Its step scatters from glass to glass by 0.6 to 1.2 V, depending on the layer, so only the mean of many is a prediction. A state's shares are as the DFT code divides it among the atoms, and another division would give other shares.", "zero_of_the_shifts": "The blank only adds HfO₂ to HfO₂, which should shift nothing, yet its vacuum step lies 0.26 ± 0.05 V from that of the stack with no layer, for an unknown cause. So the zero of these shifts is unsure by about that much, and those from the blank were mostly more negative than the measured ones.", "threshold_shift_of_all_cells_V": {"mean": -1.057, "standard_error": 0.083, "cells": 127, "mean_from_the_stack_with_no_layer": -0.793}, "r2SCAN": {"vacuum_step_hafnia_less_silica_eV": 0.26, "slab_gap_eV": 2.886, "highest_filled_state_shares": {"O": 0.95, "Si": 0.0, "Hf": 0.04, "Ra": 0.02}, "lowest_empty_state_shares": {"O": 0.58, "Si": 0.41, "Hf": 0.0, "Ra": 0.01}, "threshold_shift_V": -1.35, "largest_force_left_eV_per_angstrom": 0.108, "dopants": {"Ra": {"effective_coordination_number": 5.85, "oxygen_bond_angstrom": 2.807, "share_of_its_oxygens_on_Si": 0.37, "share_of_its_oxygens_on_Hf": 0.69}}, "Si_O_Si_bridges": 44, "oxygens_on_one_Si": 8, "O_O_bonds": 0}, "structure_from_the_learned_potentials": {"cell_angstrom": [10.5, 10.5, 30.0], "elements": "O O O Si O O Si Si O O O O O O Si O O Si Si O O O Si O O Si Si Si Si O O O Si Si O O O O O O O O O Si O Si O O O O O O Si Si Si O Si O Si O Si O O Si O Si Si O O O O O O O Hf Hf O O O Hf O O O Hf O Hf Hf O O O O Hf O Hf O O Hf O Hf O Hf O O Hf O Hf O O O O O O Hf O O O O Hf Hf Hf O O O O O Hf O Hf O O O Hf Hf Hf O O Hf O Hf O O O O O O Ra Ra Ra O Ra Ra O Ra O O O Ra Ra O O", "tags": "0101010001001100011110011111000000101000011100110011001110000000111100112121111221111222211111112111122221221222211122112221111212112112212211211111111111111111", "positions_angstrom": [[1.491, 1.993, 8.85], [0.644, 6.107, 11.114], [9.067, 2.102, 5.344], [6.859, 0.565, 13.058], [9.126, 8.83, 7.502], [6.104, 1.745, 13.796], [10.117, 4.784, 8.226], [3.852, 3.66, 6.513], [1.049, 8.034, 7.568], [4.989, 8.608, 10.213], [8.272, 7.332, 5.501], [5.706, 0.946, 8.071], [7.283, 2.107, 9.834], [0.511, 10.066, 9.094], [5.2, 6.271, 7.128], [8.322, 10.027, 5.306], [3.523, 3.583, 8.073], [0.781, 0.917, 9.944], [2.214, 5.87, 11.136], [0.157, 4.238, 12.681], [7.411, 8.11, 11.301], [2.605, 4.09, 5.601], [10.39, 8.672, 8.504], [1.712, 0.896, 11.227], [8.774, 6.072, 11.594], [8.464, 2.206, 10.934], [6.36, 9.208, 10.788], [9.936, 4.898, 11.367], [1.323, 4.971, 5.975], [8.034, 4.657, 5.698], [4.728, 7.453, 6.122], [4.507, 6.543, 8.575], [7.152, 0.854, 8.822], [3.943, 8.838, 6.418], [2.838, 7.174, 10.319], [4.949, 4.838, 6.423], [10.144, 4.41, 9.756], [9.481, 3.463, 7.522], [6.614, 1.457, 5.625], [8.233, 0.871, 7.603], [0.058, 4.29, 5.236], [7.207, 9.996, 9.66], [7.383, 9.006, 16.501], [3.905, 7.861, 9.275], [1.112, 4.947, 7.603], [1.286, 8.006, 5.956], [9.828, 1.565, 10.337], [2.41, 4.366, 10.256], [4.82, 10.1, 5.991], [6.773, 6.34, 7.389], [8.604, 3.661, 11.551], [9.709, 7.906, 9.769], [9.26, 3.594, 5.905], [5.319, 1.043, 6.481], [2.229, 3.435, 8.982], [7.509, 10.013, 14.108], [10.052, 8.1, 13.933], [9.29, 6.03, 7.586], [9.034, 8.709, 5.877], [0.013, 8.662, 5.228], [8.076, 6.075, 6.505], [2.578, 8.879, 5.567], [1.52, 6.485, 5.478], [8.101, 0.973, 5.98], [5.909, 10.231, 11.993], [7.23, 8.59, 14.947], [8.98, 7.639, 11.191], [9.797, 8.432, 12.344], [3.565, 8.89, 7.997], [4.25, 2.17, 6.085], [8.562, 7.626, 14.544], [8.094, 1.166, 12.158], [7.239, 5.468, 24.066], [5.262, 7.02, 20.119], [4.527, 5.705, 24.166], [5.464, 8.986, 20.44], [2.134, 8.71, 17.412], [2.748, 1.034, 20.512], [10.288, 3.2, 19.646], [4.644, 1.802, 24.205], [8.551, 0.353, 24.208], [2.741, 5.486, 15.714], [2.414, 3.967, 20.708], [9.296, 8.992, 20.342], [9.203, 5.079, 18.318], [7.309, 7.395, 23.379], [1.745, 3.661, 22.597], [5.606, 7.418, 24.599], [0.325, 3.585, 24.185], [6.047, 0.384, 20.949], [0.832, 9.234, 19.982], [1.849, 2.564, 19.372], [1.552, 3.576, 17.546], [2.435, 9.883, 18.994], [8.554, 1.47, 21.818], [1.923, 3.066, 14.397], [9.902, 9.175, 24.001], [9.643, 7.092, 19.819], [4.02, 4.379, 16.84], [2.521, 6.629, 21.073], [8.424, 2.088, 19.745], [8.368, 8.153, 24.772], [8.654, 6.278, 22.235], [9.517, 5.205, 23.76], [6.034, 2.052, 22.772], [4.881, 1.912, 20.193], [3.058, 2.211, 23.124], [5.237, 5.492, 22.351], [8.585, 2.25, 17.631], [2.673, 5.117, 23.603], [3.322, 0.094, 24.365], [8.826, 9.108, 22.29], [6.729, 3.973, 22.618], [5.142, 3.665, 20.956], [3.7, 9.485, 21.999], [6.516, 2.102, 19.106], [0.1, 6.865, 24.245], [4.517, 9.032, 23.835], [2.162, 1.819, 16.046], [1.289, 4.976, 14.258], [4.974, 3.752, 24.68], [5.835, 0.112, 24.326], [8.362, 3.392, 23.664], [7.878, 4.024, 20.869], [9.107, 0.265, 19.445], [9.425, 5.182, 20.397], [1.71, 0.934, 17.986], [9.728, 1.897, 23.542], [3.794, 2.656, 18.639], [0.549, 0.447, 24.153], [2.645, 0.42, 14.789], [10.006, 3.531, 17.161], [7.171, 0.212, 22.7], [4.082, 5.451, 20.534], [4.047, 2.57, 15.971], [3.22, 7.445, 24.061], [2.031, 0.315, 22.632], [10.075, 4.625, 15.477], [1.637, 6.922, 22.854], [6.142, 8.866, 22.432], [0.719, 1.909, 22.072], [0.311, 5.146, 22.053], [1.179, 8.891, 22.968], [7.358, 8.728, 19.753], [2.729, 5.548, 12.624], [0.081, 1.244, 13.357], [7.586, 4.855, 14.19], [6.118, 1.081, 16.747], [3.834, 5.444, 18.541], [1.375, 6.494, 18.284], [3.722, 2.152, 12.78], [0.113, 1.838, 15.965], [6.941, 6.684, 17.969], [4.457, 9.846, 18.936], [0.621, 6.931, 14.196], [5.822, 4.84, 16.299], [9.894, 10.057, 17.019], [3.164, 8.294, 14.848], [5.883, 7.836, 14.602], [0.082, 9.436, 14.604]]}, "structure_after_r2SCAN": {"cell_angstrom": [10.5, 10.5, 30.0], "elements": "O O O Si O O Si Si O O O O O O Si O O Si Si O O O Si O O Si Si Si Si O O O Si Si O O O O O O O O O Si O Si O O O O O O Si Si Si O Si O Si O Si O O Si O Si Si O O O O O O O Hf Hf O O O Hf O O O Hf O Hf Hf O O O O Hf O Hf O O Hf O Hf O Hf O O Hf O Hf O O O O O O Hf O O O O Hf Hf Hf O O O O O Hf O Hf O O O Hf Hf Hf O O Hf O Hf O O O O O O Ra Ra Ra O Ra Ra O Ra O O O Ra Ra O O", "tags": "0101010001001100011110011111000000101000011100110011001110000000111100112121111221111222211111112111122221221222211122112221111212112112212211211111111111111111", "positions_angstrom": [[1.491, 1.993, 8.85], [0.699, 6.097, 11.097], [9.067, 2.102, 5.344], [7.007, 0.515, 13.044], [9.126, 8.83, 7.502], [6.275, 1.702, 13.777], [10.117, 4.784, 8.226], [3.852, 3.66, 6.513], [1.049, 8.034, 7.568], [5.039, 8.592, 10.201], [8.272, 7.332, 5.501], [5.706, 0.946, 8.071], [7.355, 2.108, 9.812], [0.504, 10.075, 9.034], [5.2, 6.271, 7.128], [8.322, 10.027, 5.306], [3.523, 3.583, 8.073], [0.827, 0.886, 9.93], [2.267, 5.872, 11.122], [0.288, 4.208, 12.655], [7.499, 8.092, 11.238], [2.605, 4.09, 5.601], [10.39, 8.672, 8.504], [1.819, 0.793, 11.144], [8.857, 6.066, 11.617], [8.542, 2.189, 10.933], [6.423, 9.182, 10.785], [10.006, 4.871, 11.398], [1.323, 4.971, 5.975], [8.034, 4.657, 5.698], [4.728, 7.453, 6.122], [4.507, 6.543, 8.575], [7.152, 0.854, 8.822], [3.943, 8.838, 6.418], [2.832, 7.199, 10.277], [4.949, 4.838, 6.423], [10.169, 4.426, 9.746], [9.481, 3.463, 7.522], [6.614, 1.457, 5.625], [8.233, 0.871, 7.603], [0.058, 4.29, 5.236], [7.21, 9.98, 9.615], [7.622, 9.036, 16.483], [3.922, 7.87, 9.285], [1.112, 4.947, 7.603], [1.286, 8.006, 5.956], [9.905, 1.573, 10.319], [2.448, 4.369, 10.233], [4.82, 10.1, 5.991], [6.773, 6.34, 7.389], [8.68, 3.644, 11.545], [9.756, 7.873, 9.749], [9.26, 3.594, 5.905], [5.319, 1.043, 6.481], [2.231, 3.421, 8.997], [7.693, 9.959, 14.053], [10.305, 8.11, 13.891], [9.29, 6.03, 7.586], [9.034, 8.709, 5.877], [0.013, 8.662, 5.228], [8.076, 6.075, 6.505], [2.578, 8.879, 5.567], [1.52, 6.485, 5.478], [8.101, 0.973, 5.98], [6.004, 10.197, 11.995], [7.507, 8.561, 14.956], [9.078, 7.627, 11.21], [9.902, 8.459, 12.316], [3.565, 8.89, 7.997], [4.25, 2.17, 6.085], [8.867, 7.632, 14.587], [8.207, 1.095, 12.097], [7.7, 5.528, 24.038], [5.613, 7.106, 20.101], [4.988, 5.765, 24.137], [5.902, 9.059, 20.415], [2.697, 8.789, 17.312], [3.116, 1.078, 20.475], [10.701, 3.211, 19.653], [5.104, 1.862, 24.177], [9.012, 0.413, 24.179], [2.991, 5.493, 15.647], [2.817, 4.02, 20.663], [9.714, 8.951, 20.317], [9.564, 5.045, 18.296], [7.769, 7.455, 23.351], [2.206, 3.721, 22.568], [6.066, 7.478, 24.57], [0.786, 3.645, 24.157], [6.55, 0.451, 20.919], [1.242, 9.198, 19.807], [2.261, 2.614, 19.317], [1.912, 3.628, 17.506], [2.849, 9.94, 18.888], [9.019, 1.536, 21.812], [2.183, 3.071, 14.283], [10.362, 9.235, 23.972], [10.064, 7.065, 19.762], [4.264, 4.377, 16.822], [2.938, 6.668, 21.05], [8.832, 2.083, 19.716], [8.828, 8.213, 24.744], [9.115, 6.338, 22.206], [9.978, 5.265, 23.731], [6.495, 2.112, 22.744], [5.304, 1.936, 20.136], [3.518, 2.272, 23.095], [5.698, 5.552, 22.322], [9.017, 2.199, 17.637], [3.134, 5.178, 23.574], [3.783, 0.154, 24.336], [9.287, 9.169, 22.262], [7.19, 4.034, 22.589], [5.536, 3.701, 20.915], [4.167, 9.557, 21.977], [6.928, 2.185, 19.08], [0.561, 6.925, 24.217], [4.977, 9.092, 23.807], [2.467, 1.783, 15.898], [1.504, 4.956, 14.243], [5.435, 3.812, 24.652], [6.296, 0.173, 24.297], [8.823, 3.452, 23.636], [8.296, 4.065, 20.848], [9.507, 0.255, 19.488], [9.869, 5.164, 20.352], [2.094, 0.988, 17.911], [10.189, 1.957, 23.514], [4.204, 2.727, 18.608], [1.01, 0.507, 24.124], [2.941, 0.423, 14.617], [10.381, 3.543, 17.116], [7.632, 0.272, 22.671], [4.485, 5.494, 20.486], [4.293, 2.575, 15.947], [3.681, 7.505, 24.033], [2.491, 0.376, 22.604], [10.369, 4.657, 15.46], [2.098, 6.982, 22.825], [6.602, 8.926, 22.404], [1.175, 1.972, 22.064], [0.752, 5.18, 22.036], [1.64, 8.951, 22.94], [7.785, 8.689, 19.768], [2.915, 5.558, 12.539], [0.23, 1.248, 13.334], [7.621, 5.144, 14.15], [6.461, 1.228, 16.685], [4.217, 5.497, 18.506], [1.748, 6.588, 18.205], [3.893, 2.049, 12.679], [0.428, 1.87, 15.892], [7.23, 6.622, 17.976], [4.886, 10.032, 18.984], [0.884, 6.931, 14.012], [6.077, 4.788, 16.285], [10.168, 10.142, 17.007], [3.396, 8.249, 14.742], [6.25, 7.662, 14.578], [0.365, 9.427, 14.561]]}, "run_times": ["melt and quench of 2 cells with the learned potential PET-MAD, 64 runs (160 atoms): 1,939 to 7,159 s each on 4 vCPUs (AMD EPYC, Intel Xeon).", "r²SCAN relaxation, 127 runs (160 atoms): 325 to 2,593 s each on 16 vCPUs (AMD EPYC, Intel Xeon).", "HSE06 single point, 4 runs (160 atoms): 514 to 801 s each on 16 vCPUs (AMD EPYC, Intel Xeon)."]}